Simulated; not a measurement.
{"formula": "La2CoS", "space_group": "Cmcm", "property": "altermagnetism and spin splitting", "method": {"name": "r²SCAN+rVV10", "program": "dft", "known_error": "Its classing of a given order agreed with a second analysis for all 137 antiferromagnets in our tests, so it is as sure as the calculated order and structure."}, "notes": ["The remaining notes are on the crystal's structure and ground state.", "r²SCAN+rVV10 can give a metal moments that are too large, or that the real one lacks, and can choose the wrong order."], "values": {"is_altermagnet": false, "largest_spin_moment_within_a_sphere_μB": 1.62}, "structure": {"cell": {"a": 4.146, "b": 24.284, "c": 4.063}, "sites": [["La", "4c", 0, 0.0667, 0.25], ["La", "4c", 0, 0.3099, 0.25], ["Co", "4c", 0, 0.4786, 0.25], ["S", "4c", 0, 0.1899, 0.25]], "relaxed_in": "r²SCAN+rVV10", "starting_structure": "a calculated one from the Alexandria database"}, "ground_state": {"method": "r²SCAN+rVV10", "program": "dft", "energy_above_hull_meV_per_atom": 80, "magnetic_order": "antiferromagnetic"}, "notes_on_the_results": {"notes": ["In the calculated order, spins are parallel out to 4.06 Å, and opposed in all of the Co–Co pairs at 4.15 Å and in all at 4.73 Å. The real crystal's pattern can be another.", "It isn't an altermagnet, since a translation takes one spin's atoms to the other's, which makes the two spins' bands the same at every k-point. None of the orders that were searched is one."]}}